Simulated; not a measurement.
{"formula": "Y4FePd", "space_group": "C2/c", "property": "a calculation that gave no result", "of": {"calculation": "a Mössbauer calculation", "settings": {"element": "Fe"}}, "method": {"name": "a Mössbauer calculation, for the crystal as relaxed in r²SCAN", "program": "dft"}, "notes": ["The remaining notes are on the crystal's structure and ground state.", "r²SCAN puts the magnetic metals Cr, Fe and Co too low in energy beside many of their compounds, so one that has been made can seem unstable, most of all where that element is among its competing phases.", "r²SCAN can give a metal moments that are too large, or that the real one lacks, and can choose the wrong order."], "structure": {"cell": {"a": 9.03, "b": 13.187, "c": 6.288, "beta": 123.41}, "sites": [["Y", "8f", 0.126, 0.1756, 0.1014], ["Y", "8f", 0.203, 0.437, 0.2717], ["Fe", "4e", 0, 1, 0.25], ["Pd", "4e", 0, 0.6368, 0.25]], "relaxed_in": "r²SCAN", "starting_structure": "a calculated one from the Alexandria database"}, "ground_state": {"method": "r²SCAN", "program": "dft", "energy_above_hull_meV_per_atom": 118, "magnetic_order": "antiferromagnetic"}, "notes_on_the_results": {"notes": ["The electrons settled in another state when they were calculated again."]}, "run_times": {"this_calculation": ["r²SCAN single point with electric field gradients, 5 runs (24 atoms, spin-polarised): from 2.8 min (144 k-points) to 11 min (320 k-points) on 16 vCPUs (AMD EPYC), summing to 34 min."]}}